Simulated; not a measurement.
{"formula": "Ca3Ag7Ga4", "space_group": "C2/m", "property": "orbital make-up of the electronic states", "method": {"name": "r²SCAN, with Löwdin's projections of the states", "program": "our DFT code", "known_error": "In our tests on 61 crystals, our DFT code and VASP agreed within 0.05 eV on a centre and 1 point on a share nine times in ten, but another choice of orbitals often changes a share by 10 to 60% of itself, and typically moves a centre by 0.1 eV, or by 0.3 for an early metal's d and 0.7 for a metal's p."}, "notes": ["Our DFT code projects the states on free atoms' orbitals, made orthogonal by Löwdin's method, and our own script averages over energy, so counts and shares are approximate.", "A shell's centre is the mean energy of the middle 80% of its filled states, over all its element's atoms, and its marks are the means around their 10% and 90% points. Its count includes its share of the bonds, so a formally empty shell has one too.", "Energies are from the Fermi level, and states are counted down to −12 eV, or −17 for Ga 4s and Ga 4p. A shell may have gaps between its marks, so its centre is a mean and needn't be a level. Weight in a distant band can pull a mark far out, and the centre too.", "Densities of states are of both spins, and are converged to about 5%, except beside narrow peaks and in dips. Those at the Fermi level are averaged over about 0.1 eV, so beside a steep edge they take in its tail.", "The rest of the states lies in shells that aren't named, such as most elements' outer s, or in no orbital, as between the atoms. Most metals' empty p shells aren't projected on, so their neighbours' counts and shares take in part of that weight.", "The empty d shell of Ca is projected on for the shares, and not for the counts.", "The d shell of Ca is wide enough to take in part of the neighbours' states, so its weight at the Fermi level can be too high."], "structure": {"cell": {"a": 16.33, "b": 4.51, "c": 9.267, "beta": 123.84}, "sites": [["Ca", "2a", 0, 0, 0], ["Ca", "4i", 0.3065, 0, 0.3064], ["Ag", "2c", 0, 0, 0.5], ["Ag", "4i", 0.1349, 0, 0.8621], ["Ag", "4i", 0.3226, 0, 0.6836], ["Ag", "4i", 0.4992, 0, 0.2905], ["Ga", "4i", 0.1269, 0, 0.4072], ["Ga", "4i", 0.3281, 0, 0.9715]], "relaxed_in": "r²SCAN", "starting_structure": "a calculated one from the Alexandria database"}, "values": {"filled_shells": {"Ag 4d": {"electrons_per_atom": 9.8, "centre_eV": -5.15, "lower_mark_eV": -6.0, "upper_mark_eV": -4.1}, "Ga 4s": {"electrons_per_atom": 1.5, "centre_eV": -6.33, "lower_mark_eV": -8.2, "upper_mark_eV": -1.8}, "Ga 4p": {"electrons_per_atom": 2.8, "centre_eV": -2.39, "lower_mark_eV": -5.7, "upper_mark_eV": -0.3}}, "states_at_the_fermi_level_per_eV_per_atom": 0.39, "mean_states_per_eV_per_atom_in_ranges_from_the_fermi_level": {"−1.5 to 0 eV": 0.38, "−0.3 to 0 eV": 0.39, "0 to 0.3 eV": 0.4, "0 to 1.5 eV": 0.39}, "shares_at_the_fermi_level_percent": {"Ga 4p": 51, "Ca 3d": 21, "Ag 4d": 8, "Ga 4s": 4, "the rest": 17}, "states_at_the_fermi_level_per_eV_per_atom_of_its_element": {"Ca 3d": 0.38, "Ag 4d": 0.059, "Ga 4s": 0.048, "Ga 4p": 0.7}}, "ground_state": {"method": "r²SCAN", "program": "our DFT code", "energy_above_hull_meV_per_atom": 34, "magnetic_order": "none"}, "notes_on_the_results": {"notes": ["Within 1.5 eV of the Fermi level the density of states, per eV and atom and averaged over about 0.1 eV, is highest (0.43) at −0.45 eV. Within 1.5 eV of the Fermi level it is lowest (0.32) at the lower end of that range."]}, "run_times": {"this_property": ["Our DFT code, r²SCAN single point with density of states, 2 runs (14 atoms, 9×9×9 k-mesh, 16×16×16 k-mesh for the density of states): 3.0 to 5.8 min each on 16 vCPUs.", "Of these, the runs added for the analysis of the shells (methods run: r²SCAN) used 93 vCPU-minutes.", "Of these, the runs added for the analysis of the Fermi level (methods run: r²SCAN) used 47 vCPU-minutes.", "A calculation may also rest on runs that weren't added for it."]}}